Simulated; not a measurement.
{"formula": "Ag2Pd(SO4)2", "space_group": "P-1", "property": "surface energy and band edges", "of": {"face": "(0 0 1)", "termination": "O, with AgO at 0.29 Å beneath it as cut"}, "method": {"name": "r²SCAN on a slab, with HSE06 for the band edges that are marked so", "program": "dft", "known_error": "In our tests on ten faces, ionisation energies were on average 0.4 eV off in HSE06 and 0.8 in r²SCAN, and up to 1.1 and 1.7 too low (MgO), and seven faces' affinities 0.3 and 0.4 eV off on average, and up to 0.9 and 1.2; the surface energy is untested."}, "notes": ["The cut breaks 7.2 Ag–O (2.42 Å) bonds per nm², for the two new faces together.", "The slab is bare and stoichiometric. A learned potential (PET-OMat) chose its cut and starting positions, from which r²SCAN relaxed it, with its middle held. A reconstruction may have been missed.", "The remaining notes are on the crystal's structure and ground state.", "r²SCAN puts Cu's and Ag's filled d levels too high, so such a compound's gap is typically 0.8 to 1.5 eV too narrow, and can close."], "structure": {"cell": {"a": 4.804, "b": 6.23, "c": 6.906, "alpha": 75.17, "beta": 83.06, "gamma": 67.78}, "sites": [["Ag", "2i", 0.3355, 0.2907, 0.2975], ["Pd", "1a", 0, 0, 0], ["S", "2i", 0.3825, 0.3004, 0.7842], ["O", "2i", 0.2175, 0.549, 0.6911], ["O", "2i", 0.2296, 0.2196, 0.9794], ["O", "2i", 0.32, 0.7069, 0.1554], ["O", "2i", 0.4257, 0.1389, 0.653]], "relaxed_in": "r²SCAN", "starting_structure": "a guess, made by putting other elements into another crystal's structure, and relaxing or resizing it with learned potentials", "slab": {"atoms": 39, "thickness_A": 20.0, "surface_cell": {"a": 4.8, "b": 6.23, "gamma": 67.8}}}, "values": {"surface_energy_J_per_m2": 0.17, "ionisation_energy_eV": 6.49, "electron_affinity_eV": 4.76, "ionisation_energy_hse06_eV": 7.42, "electron_affinity_hse06_eV": 4.2, "gap_at_face_eV": 1.73, "tensile_surface_stress_averaged_over_directions_N_per_m": 0.5, "outer_atoms_move_out_from_slab_middle_A": {"O": 0.01}}, "ground_state": {"method": "r²SCAN", "program": "dft", "energy_above_hull_meV_per_atom": 0, "magnetic_order": "none"}, "run_times": {"this_property": ["The learned potential PET-OMat, first guess at the structure, which DFT may not use (13 atoms): 10 s on 4 vCPUs (AMD EPYC).", "The learned potential PET-OMat, screening and relaxations of candidate slabs, 3 runs (at most 128 atoms): from 84 s (1 face) to 7.5 min (16 faces) on 16 vCPUs (Intel Xeon), summing to 10 min.", "r²SCAN relaxation in a fixed cell, 6 runs (cell with vacuum): from 23 s (26 atoms, 12 k-points, 8 steps) to 74 s (39 atoms, 12 k-points, 5 steps) on 16 vCPUs, summing to 3.7 min.", "r²SCAN single point, 6 runs (cell with vacuum): from 9 s (26 atoms, 20 k-points) to 27 s (65 atoms, 15 k-points) on 16 vCPUs, summing to 1.7 min.", "r²SCAN single point, 6 runs: from 9 s (26 atoms, 6 k-points, cell with vacuum) to 25 s (39 atoms, 6 k-points, cell with vacuum) on 4 vCPUs (AMD EPYC), summing to 80 s.", "r²SCAN single point with band energies, 3 runs (bands at 29 k-points, cell with vacuum): from 31 s (39 atoms, 15 k-points) to 3.5 min (65 atoms, 15 k-points) on 16 vCPUs, summing to 4.7 min.", "r²SCAN single point with band energies, 2 runs (13 atoms, bands at 1 k-point): 10 s (48 k-points) and 11 s (60 k-points) on 4 vCPUs (AMD EPYC).", "HSE06 single point with band energies (13 atoms, 60 k-points, bands at 5 k-points): 20 s on 16 vCPUs (AMD EPYC).", "HSE06 single point, 3 runs (6 k-points, cell with vacuum): from 21 s (26 atoms) to 47 s (39 atoms) on 16 vCPUs (AMD EPYC), summing to 93 s.", "Together these used 6.1 vCPU-hours.", "These runs were for 3 cuts of its faces together."]}}